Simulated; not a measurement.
{"formula": "Ta3VSe8", "space_group": "R-3m", "property": "magnetic moments under pressure", "method": {"name": "r²SCAN+rVV10, from cells of slightly less and more volume with the shape and atoms relaxed, at 0 K", "program": "dft", "known_error": "In our tests of r²SCAN on three strongly magnetic metals, the net moment's fall with pressure was within 12% of the measured one in two of them, but three times too small in YFe₂, and in 29 crystals whose d ln m/d ln V was 1 or more, another meta-GGA found no magnetic order in half, and typically differed by a factor of two in the rest."}, "notes": ["Its molecules, chains or layers are only weakly bound to one another, so the modulus, and any slope per GPa, is rough.", "The values leave out spin–orbit coupling.", "The remaining notes are on the crystal's structure and ground state.", "Without a U, r²SCAN+rVV10 can turn an insulating sulfide or selenide with moments into a metal, as r²SCAN did GaV₄S₈ in our tests, though most such metals had no gap in HSE06 either.", "r²SCAN+rVV10 can give a metal moments that are too large, or that the real one lacks, and can choose the wrong order."], "caution": "The crystal's structure or ground state is in some doubt; see the notes after the results.", "structure": {"cell": {"a": 7.005, "c": 19.15}, "sites": [["Ta", "9d", 0.5, 0, 0.5], ["V", "3b", 0, 0, 0.5], ["Se", "6c", 0, 0, 0.2514], ["Se", "18h", 0.1654, 0.8346, 0.5829]], "relaxed_in": "r²SCAN+rVV10", "starting_structure": "a calculated one from the Alexandria database"}, "values": {"log_moment_slope_with_log_volume": 0.36, "hydrostatic_bulk_modulus_GPa": 31.9}, "ground_state": {"method": "r²SCAN+rVV10", "program": "dft", "energy_above_hull_meV_per_atom": 11, "magnetic_order": "antiferromagnetic"}, "notes_on_the_results": {"notes": ["With 2% less and more volume (steps of 0.02 in ln V), and the shape and atoms relaxed, in the same magnetic order, the pressure changes by +0.70 and −0.57 GPa, which is a bulk modulus of 31.9 GPa. Each 1% of volume changes a by 0.19% and c by 0.62%.", "The integral of the spin density's size, which is 0.23 μB per atom, changes by −0.73% when squeezed and by +0.69% when stretched, so d ln m/d ln V is 0.36.", "The remaining notes are on the crystal's structure and ground state.", "The crystal's relaxation began in space group C2/m with 12 atoms in the primitive cell, and ended within 0.03 Å of the higher symmetry of space group R-3m.", "A non-collinear magnetic order, of which none was calculated, is likely to be lower."]}, "run_times": {"this_property": ["r²SCAN+rVV10 relaxation in a fixed cell, 11 runs (24 atoms, 168 k-points, spin-polarised): from 94 s (1 step) to 8.2 min (4 steps) on 16 vCPUs, summing to 54 min."]}}